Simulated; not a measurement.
{"formula": "Li2EuGeSe3S", "space_group": "Cm", "property": "magnetic ground state among collinear orders", "method": {"name": "r²SCAN", "program": "dft", "known_error": "On compounds whose moments are Eu's in our tests, it told rightly whether a magnet has a net moment or is an antiferromagnet in 40 of 65, gave a net moment to 25 of the 51 antiferromagnets, and gave moments to all 6 that have no magnetic order. Its competing phases and elements may have used any of our builds. Put on one zero, their energies agreed within 0.13 meV per atom in nine of ten, but about one magnetic run in fifty ended in another state."}, "notes": ["The moments are spins alone, and a site's is that within a sphere whose radius is about 0.4 of its atom's shortest bond.", "r²SCAN can make the volume of a compound of divalent Eu 5% too small.", "r²SCAN puts europium's filled 4f states too high, so the real gap may be much wider than r²SCAN's."], "caution": "Some of these results are doubtful; see the notes after them.", "structure": {"cell": {"a": 7.936, "b": 9.696, "c": 6.171, "beta": 129.39}, "sites": [["Li", "4b", 0, 0.2419, 0], ["Eu", "2a", 0.4844, 0, 0.4958], ["Ge", "2a", 0.9906, 0, 0.5154], ["Se", "2a", 0.6218, 0, 0.1066], ["Se", "4b", 0.1546, 0.2001, 0.5057], ["S", "2a", 0.0193, 0, 0.8981]], "relaxed_in": "r²SCAN", "starting_structure": "a calculated one from the Open Quantum Materials Database"}, "values": {"magnetic_order": "antiferromagnetic", "kind_of_order_is_decided_in_this_method": true, "net_moment_μB_per_formula_unit": 0.0, "site_moments_μB": {"Eu": [6.89, -6.89]}, "list_of_orders": [{"order": "the ground state's order (spins opposed in all of the Eu–Eu pairs at 6.17 Å, all at 6.24 Å and all at 6.26 Å)", "energy_meV_per_magnetic_atom": -2.0}, {"order": "spins opposed in all of the Eu–Eu pairs at 6.17 Å, none at 6.24 Å and half at 6.26 Å", "energy_meV_per_magnetic_atom": -1.7}, {"order": "spins opposed in none of the Eu–Eu pairs at 6.17 Å, none at 6.24 Å and all at 6.26 Å", "energy_meV_per_magnetic_atom": -1.3}, {"order": "spins opposed in none of the Eu–Eu pairs at 6.17 Å, all at 6.24 Å and half at 6.26 Å", "energy_meV_per_magnetic_atom": -1.2}, {"order": "parallel spins", "energy_meV_per_magnetic_atom": 0}]}, "ground_state": {"method": "r²SCAN", "program": "dft", "energy_above_hull_meV_per_atom": 4}, "notes_on_the_results": {"notes": ["By their coarse meshes of k-points, the list's energies can be several meV off.", "Spins are opposed in all of the Eu–Eu pairs at 6.17 Å and in all at 6.24 Å. The pairs that Se or S bridges at over 140° are Eu–Se–Eu at 6.17 Å (149°) and 6.26 Å (150°), all opposed; and Eu–S–Eu at 6.24 Å (151°), all opposed. With its spins parallel, the net moment is 7.00 μB per formula unit, which counts the spin outside the spheres too.", "This is the lowest state found from six collinear starts. The list's distances and energies, per Eu, are from rougher runs with fewer k-points, on the structure relaxed from parallel spins. With the full k-points, and relaxed only where that promised a gain, this state lies 1.9 meV per Eu below parallel spins. Relaxing this order promised next to no gain, so its structure is the one to which the parallel start relaxed. The list leaves out further states, from −1.0 up."]}}